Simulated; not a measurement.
{"formula": "RbKNaAs", "space_group": "P-3m1", "property": "band gap", "method": {"name": "HSE06, without phonons or spin–orbit coupling, but for the values that name the coupling", "program": "dft", "known_error": "In our tests on 27 semiconductors to which it gave under 1 eV, HSE06 missed the measured gap by 0.2 eV on average."}, "notes": ["In our tests on 16 gaps under 4 eV, HSE06 with the coupling was 0.2 eV narrower than measured on average, and it can be 1 eV narrower in an ionic crystal."], "structure": {"cell": {"a": 5.343, "c": 10.786}, "sites": [["Rb", "2d", "1/3", "2/3", 0.0894], ["K", "2d", "1/3", "2/3", 0.4174], ["Na", "2c", 0, 0, 0.2652], ["As", "2d", "1/3", "2/3", 0.7399]], "relaxed_in": "r²SCAN+rVV10", "starting_structure": "a calculated one from the Open Quantum Materials Database"}, "values": {"band_gap_eV": 0.74, "gap_type": "direct", "valence_top_at": "Γ", "conduction_bottom_at": "Γ", "least_direct_gap_eV": 0.74, "band_gap_with_spin_orbit_eV": 0.67}, "ground_state": {"method": "r²SCAN+rVV10", "program": "dft", "energy_above_hull_meV_per_atom": 0, "band_gap_eV": 0.56, "magnetic_order": "none"}, "notes_on_the_results": {"notes": ["The gap with spin–orbit coupling is HSE06's, less the 0.07 eV that the coupling takes from the gap in r²SCAN on this structure."]}, "run_times": {"this_property": ["HSE06 single point with band energies (8 atoms, 75 k-points, bands at 6 k-points): 16 s on 16 vCPUs (AMD EPYC).", "r²SCAN single point, 2 runs (8 atoms): 7 s (196 k-points) and 8 s (75 k-points) on 4 vCPUs (Intel Xeon).", "r²SCAN single point with band energies, 2 runs (8 atoms, 108 k-points): 6 s (bands at 4 k-points) and 19 s (bands at 81 k-points) on 4 vCPUs.", "r²SCAN+SOC single point with band energies (8 atoms, 75 k-points, with a search for the band edges over many further k-points): 11 s on 16 vCPUs (Intel Xeon).", "Together these used 9.9 vCPU-minutes.", "Of these, the runs added for a study of the band edges with spin–orbit coupling (methods run: r²SCAN, r²SCAN+SOC) used 5.6 vCPU-minutes.", "A calculation may also rest on runs that weren't added for it."]}}